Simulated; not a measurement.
{"formula": "Ti2MnFeIr2Al2", "space_group": "P-4m2", "property": "electric field gradients and quadrupole couplings", "method": {"name": "r²SCAN", "program": "dft", "known_error": "These runs use the DFT code's usual PAW data, as the ground state did."}, "notes": ["The gradients are for atoms at rest. Vzz is the tensor's principal value of largest size. A coupling is the size of eQVzz/h, for the isotope's tabulated quadrupole moment Q (Stone, IAEA, INDC(NDS)-0833, 2021). A site's number counts its element's sites in the structure's order.", "Spin–orbit coupling is left out, which can move the gradients at and beside Ir. In our tests it moved some heavy elements' by next to nothing, and Bi's in Bi₂Se₃ by over half.", "The gradients are those of the magnetic state, whose order, uneven filling of the orbitals or slight distortion can give a site a gradient or an asymmetry that the structure's symmetry forbids. Where it makes a site's atoms differ, the largest is given. An NQR line leaves out the hyperfine field of that order, which would split it.", "The remaining notes are on the crystal's structure and ground state.", "r²SCAN puts the magnetic metals Cr, Fe and Co too low in energy beside many of their compounds, so one that has been made can seem unstable, most of all where that element is among its competing phases.", "r²SCAN can give a metal moments that are too large, or that the real one lacks, and can choose the wrong order."], "caution": "Some of these results are doubtful; see the notes after them.", "structure": {"cell": {"a": 4.242, "c": 6.193}, "sites": [["Ti", "2g", 0, 0.5, 0.2629], ["Mn", "1a", 0, 0, 0], ["Fe", "1c", 0.5, 0.5, 0.5], ["Ir", "1b", 0.5, 0.5, 0], ["Ir", "1d", 0, 0, 0.5], ["Al", "2g", 0, 0.5, 0.7423]], "relaxed_in": "r²SCAN", "starting_structure": "a calculated one from the Open Quantum Materials Database"}, "values": {"sites": {"Ti": {"Vzz_1e21_V_per_m2": -0.84, "asymmetry": 0.49, "isotope": "49Ti", "quadrupole_coupling_size_MHz": 5.02, "highest_NQR_line_MHz": 1.05}, "Mn": {"Vzz_1e21_V_per_m2": -0.08, "asymmetry": 0.0, "isotope": "55Mn", "quadrupole_coupling_size_MHz": 0.655, "highest_NQR_line_MHz": 0.197}, "Fe": {"Vzz_1e21_V_per_m2": 0.69, "asymmetry": 0.0}, "Ir1": {"Vzz_1e21_V_per_m2": 1.94, "asymmetry": 0.0, "Vzz_axis": "along c", "isotope": "191Ir", "quadrupole_coupling_size_MHz": 38.3, "highest_NQR_line_MHz": 19.2}, "Ir2": {"Vzz_1e21_V_per_m2": 3.69, "asymmetry": 0.0, "Vzz_axis": "along c", "isotope": "191Ir", "quadrupole_coupling_size_MHz": 72.8, "highest_NQR_line_MHz": 36.4}, "Al": {"Vzz_1e21_V_per_m2": 0.27, "asymmetry": 0.34, "isotope": "27Al", "quadrupole_coupling_size_MHz": 0.963, "highest_NQR_line_MHz": 0.283}}}, "ground_state": {"method": "r²SCAN", "program": "dft", "energy_above_hull_meV_per_atom": 18, "magnetic_order": "ferrimagnetic"}, "notes_on_the_results": {"notes": ["At Ir1, a coarser mesh of k-points changes the gradient by 7%.", "By Löwdin's projections in the DFT code, Ir1's d orbitals hold 8.09 electrons, and dxy + dx²−y² − (dxz + dyz)/2 − dz² is +0.01, with z along the axis of Vzz; Ir2's d orbitals hold 8.04 electrons, and dxy + dx²−y² − (dxz + dyz)/2 − dz² is −0.03, with z along the axis of Vzz. These counts move charge from anions to cations, so they compare only between sites with like neighbours, and to about 0.03 electron. A positive imbalance makes Vzz more positive, but uneven p orbitals, which aren't counted, often outweigh it.", "The gradient at Ir1 and Ir2 is less sure than the known error says.", "At Ti, Mn, Fe and Al, a coarser mesh of k-points may change the gradient by up to a quarter, or by 0.04 × 10²¹ V/m² where it is small."]}, "run_times": {"this_property": ["r²SCAN single point with electric field gradients (8 atoms, 3,528 k-points, spin-polarised): 7.8 min on 4 vCPUs (Intel Xeon).", "r²SCAN single point with electric field gradients on a coarser k-mesh as a check (8 atoms, 1,694 k-points, spin-polarised): 2.5 min on 4 vCPUs (Intel Xeon).", "r²SCAN single point (8 atoms, 810 k-points, spin-polarised): 2.4 min on 4 vCPUs (AMD EPYC).", "Together these used 51 vCPU-minutes."]}}